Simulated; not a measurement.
{"formula": "Ca7Pd2Ag2", "space_group": "Imm2", "property": "Bader charges", "method": {"name": "r²SCAN, with Bader's analysis of the density", "program": "our DFT code", "known_error": "In our tests on over 100 crystals, our DFT code's and VASP's mean charges of an element differed by 0.01 e in the median, and by about 0.3 e at most, in perchlorates, where our DFT code's match a calculation with all the electrons."}, "notes": ["Sites are numbered by element in the order of the structure's list, and are given only where an element's atoms differ by 0.05 e or more.", "A Bader charge is not an oxidation state: in a salt it's usually smaller, and in an alloy it also counts how the atoms share the space.", "Our own script averages the atoms' charges, and gives any maximum of the density on a bond between two like atoms of a non-metal or metalloid to those atoms.", "Electrons between the atoms, as in an electride, count as an atom's unless the density has a maximum there."], "values": {"mean_charges_e": {"Ca": 1.26, "Pd": -2.49, "Ag": -1.91}, "charges_of_unlike_sites_e": {"Ca1": 1.24, "Ca2": 1.29, "Ca3": 1.22, "Ca4": 1.27, "Ag1": -1.76, "Ag2": -2.06}, "mean_basin_volumes_Å3": {"Ca": 17.3, "Pd": 48.9, "Ag": 48.0}}, "structure": {"cell": {"a": 4.148, "b": 15.682, "c": 9.686}, "sites": [["Ca", "2a", 0, 0, 0], ["Ca", "4d", 0, 0.1192, 0.4107], ["Ca", "4d", 0, 0.3138, 0.6174], ["Ca", "4d", 0, 0.3597, 0.2472], ["Pd", "4d", 0, 0.2381, 0.9162], ["Ag", "2a", 0, 0, 0.6709], ["Ag", "2b", 0, 0.5, 0.7411]], "relaxed_in": "r²SCAN", "starting_structure": "a calculated one from the Alexandria database"}, "ground_state": {"method": "r²SCAN", "program": "our DFT code", "energy_above_hull_meV_per_atom": 35, "magnetic_order": "none"}, "run_times": {"this_property": ["Our DFT code, r²SCAN single point with Bader charges (11 atoms, 288 k-points): 62 s on 4 vCPUs (AMD EPYC)."]}}